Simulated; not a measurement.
{"reaction": "[Ca(H₂O)₈]²⁺ + C₁₀H₁₂N₂O₈⁴⁻ ⇌ [Ca(C₁₀H₁₂N₂O₈)(H₂O)₂]²⁻ + 6 H₂O", "what": "Binding of C₁₀H₁₂N₂O₈⁴⁻, to give Ca(II) with 1 × ethylenediaminetetraacetate, at a net charge of −2", "ligand": {"name": "ethylenediaminetetraacetate", "as_a_neutral_molecule": "C₁₀H₁₆N₂O₈", "SMILES_without_its_movable_protons,_and_with_its_donors_numbered": "[O-:3]C(=[O:7])C[N:1](CC([O-:4])=[O:8])CC[N:2](CC([O-:5])=[O:9])CC([O-:6])=[O:10]"}, "about": "An equilibrium in water at 25 °C and infinite dilution, of the sort that decides what wet etches, cleans and polishes dissolve and keep in solution. A complex here has one central atom, and is given in its lowest form found, with whatever number of bound waters that has. Ions and ligands are crossed to fill series, so many of these species would really precipitate, polymerise or react further, or form too slowly to be seen, and none of that is considered.", "series": ["Binding of C₁₀H₁₂N₂O₈⁴⁻, to give M(II) with 1 × ethylenediaminetetraacetate, at a net charge of −2", "Binding of L, with a charge of −4, to give Ca(II) with 1 × L, at a net charge of −2", "Binding of C₁₀H₁₂N₂O₈⁴⁻, to give Ca(II) with n × ethylenediaminetetraacetate, at a net charge of +2 − 4n"], "method": {"solvent": "There are two models of the water, both inside a continuum. The fuller one gives each solute 12 explicit outer waters, beyond any that are bound to its centre. The other has no outer waters. The continuum has no hydrogen bonds, and hydrates small or highly charged ions too weakly, so without outer waters a reaction that neutralises charge is often too favourable by many powers of ten.", "structures": "The learned potential OrbMol-v2, with a cheap continuum and corrections from DFT, searched the number of bound waters, the donors, the protons' places, the shape and the conformation. The lowest forms were then relaxed in B3LYP-D4 by PySCF, in C-PCM water with SMD's radii, with def2-SVP on H to F, def2-TZVP on heavier atoms (less the main groups' f functions), and diffuse functions on N, chalcogens and halogens. They were ranked by their free energy in ωB97M-V, the main method, less 8 kJ/mol for each bound water, which is our estimate of its gain from outer waters. The lowest was given outer waters, as were any close second and any likely form with one or two more bound waters, which may last only among outer ones. The lowest of those was then taken, by that method and the potential's vibrations, or by DFT's own where those were in doubt. It's used in every method. The model with no outer waters uses the form from which that cluster was begun, which needn't be its own lowest. Except under its clusters, a species is described below as it is with no outer waters.", "outer_waters": "The learned potential searched about 250 arrangements of the outer waters on that form, and B3LYP-D4 relaxed the whole of the likeliest cluster in which the solute keeps its protons and ligands. Its vibrations are from one-sided differences of DFT's forces, less the potential's estimate of their anharmonic error. A solute X has the chemical potential of X(H₂O)₁₂, less that of (H₂O)₁₂ at a twelfth of the liquid's concentration. One minimum so stands for the liquid's many arrangements. Bound waters may come off as it relaxes, which leaves more than 12 outer ones, and those further ones are subtracted at water's own chemical potential. The solute's conformation isn't searched again among the waters, so it may keep an inner hydrogen bond that they would really open. A free ligand, or an ion with only water's ligands, usually has the mean of two or three independent searches. Any CCSD(T) value with outer waters is ωB97M-V's, plus what CCSD(T) changes in the reaction without them, in which each proton is for this counted as H₃O⁺ less H₂O. There is none if a species has another form among the waters.", "free_energies": "All methods share the terms for nuclear motion: a rigid rotor with B3LYP-D4's unscaled harmonic vibrations, from differences of its forces, with Grimme's free-rotor entropy for modes under about 100 cm⁻¹. Small imaginary wavenumbers, which waters' nearly free turns often give, count as real. The terms include the spin's multiplicity and the symmetry number, which for a complex and its clusters is that of its donors on the nearest ideal polyhedron, halved if it's chiral and its ligand isn't. A linear complex has the whole molecule's, if that is larger. Other forms, conformers and orbital degeneracy aren't counted. Solutes are at 1 mol/L, and water is the pure liquid.", "energies": "Final energies are single points by PySCF, in the def2-TZVPD basis with density fitting, in SMD's continuum of water at 25 °C, with SMD18's radii for Br and I and at least 2 Å for each metal. Elements past Kr have def2's scalar-relativistic core potentials, and there is no other relativity, no spin–orbit coupling and no counterpoise correction. The second continuum is C-PCM, with 1.2 times the van der Waals radii (1.32 Å for H, and at least 2.4 Å for metals) and no surface tensions. The values in a vacuum are on the same structures. There most ions with two or more negative charges don't bind their last electrons, which only the basis holds in.", "water": "With outer waters, a water molecule's chemical potential is the step from (H₂O)₁₂ to (H₂O)₁₃, by the means of about 16 searches of each. Without them, it's that of one molecule in the continuum, at 55.34 mol/L.", "properties": "Charges, spins and Wiberg's bond orders are of ωB97M-V's orbitals in SMD, in intrinsic atomic orbitals that are built on the free atoms' Hartree–Fock orbitals. The frontier levels are that calculation's too, where the lowest empty one is often a diffuse state, and the dipole is about the centre of mass.", "tests": "Of 464 species that were searched again with twice the starts, 13 came out over 14 kJ/mol lower with outer waters, which is 2.5 powers of ten in a constant, and 13 as much higher. The largest fall was 25 kJ/mol. Of 925 searches of outer waters on ions that had several, 1 ended over 25 kJ/mol above their middle one, or the lower of two. Such a stray is left out, but wouldn't be noticed in a complex with a ligand, which nearly always has only one. In 189 reactions with no outer waters, ωB97M-V/def2-QZVPPD was 2.9 kJ/mol from the main method on average (4.2% of their free energies' mean size). In 189 reactions with no outer waters, ωB97M-V by Psi4 was 0.9 kJ/mol from the main method on average (1.3% of their free energies' mean size).", "runs": "The runs below include those on rival forms, whose warnings needn't apply to the forms that are used."}, "results": [{"model": "with 12 outer waters", "equation": "[Ca(H₂O)₈]²⁺ + C₁₀H₁₂N₂O₈⁴⁻ ⇌ [Ca(C₁₀H₁₂N₂O₈)(H₂O)₂]²⁻ + 6 H₂O", "known_error": "Against 553 binding constants that were measured, or follow from measured constants, ωB97M-V's values with 12 outer waters were 2.5 powers of ten off on average (50% of their mean size), with a mean error of +1.8. The other methods' average misses were: PBE0-D3(BJ) 3.3, r²SCAN-D4 2.9, CCSD(T) 2.5 (on 131). Between like-charged cases that differ only in the ion or the ligand, the 2741 changes were off by 67% of their measured mean size, and 92% of the 1754 of a power of ten or more had the right sign. Within one oxidation state, the 2708 changes were off by 67% of their measured mean size, and 92% of the 1736 of a power of ten or more had the right sign. The check of ωB97M-V, whose marks were 2 powers of ten, 50% and 85%, was missed. For the 80 with a ligand that we class, like this one, as binding by three or more donors, the mean error was +6.2, with a standard deviation of 4.0. For the 20 with this case's charges, the mean error was +9.3, with a standard deviation of 4.6. For the 14 with this ion, the mean error was +2.7, with a standard deviation of 3.2. For the 21 with this ligand, the mean error was +11.7, with a standard deviation of 2.4.", "scatter": "Independent searches of one solute's outer waters scatter by about 6 kJ/mol, which here is a standard deviation of about 1.4 in the value.", "log₁₀ K of binding": {"ωB97M-V": 25.4, "PBE0-D3(BJ)": 28.1, "r²SCAN-D4": 27.4}, "agreement": "The 3 methods agree in sign, and span 2.7, or 11% of ωB97M-V's value. They share the structures and the model of the water, whose errors aren't in that spread."}, {"model": "with no outer waters", "equation": "[Ca(H₂O)₉]²⁺ + C₁₀H₁₂N₂O₈⁴⁻ ⇌ [Ca(C₁₀H₁₂N₂O₈)(H₂O)₂]²⁻ + 7 H₂O", "known_error": "Against 553 binding constants that were measured, or follow from measured constants, ωB97M-V's values with no outer waters were 9.3 powers of ten off on average (185% of their mean size), with a mean error of +9.3. The other methods' average misses were: PBE0-D3(BJ) 10.0, r²SCAN-D4 10.1, LC-ωPBE-D3(BJ) 10.4, CCSD(T) 9.1 (on 188). Between like-charged cases that differ only in the ion or the ligand, the 2741 changes were off by 121% of their measured mean size, and 93% of the 1754 of a power of ten or more had the right sign. Within one oxidation state, the 2708 changes were off by 120% of their measured mean size, and 93% of the 1736 of a power of ten or more had the right sign. The check of ωB97M-V, whose marks were 2 powers of ten, 50% and 85%, was missed. For the 80 with a ligand that we class, like this one, as binding by three or more donors, the mean error was +16.8, with a standard deviation of 9.9. For the 20 with this case's charges, the mean error was +22.1, with a standard deviation of 4.2. For the 14 with this ion, the mean error was +9.7, with a standard deviation of 5.2. For the 21 with this ligand, the mean error was +27.0, with a standard deviation of 9.8.", "log₁₀ K of binding": {"ωB97M-V": 36.3, "PBE0-D3(BJ)": 36.8, "r²SCAN-D4": 34.6, "LC-ωPBE-D3(BJ)": 39.7}, "agreement": "The 4 methods agree in sign, and span 5.1, or 14% of ωB97M-V's value. They share the structures and the model of the water, whose errors aren't in that spread.", "in_another_continuum": {"ωB97M-V in C-PCM": 43.1}}], "free_energy's_parts_kJ_per_mol": {"ωB97M-V energy in a vacuum": -2306.6, "ωB97M-V SMD solvation": 2211.2, "B3LYP-D4 nuclear motion, with spin and symmetry": -111.8, "total with no outer waters": -207.2, "ωB97M-V change to the model with outer waters": 62.3, "total with 12 outer waters": -144.9}, "species": [{"species": "[Ca(H₂O)₉]²⁺", "spin": "singlet", "coordination_number": 9, "shape": "tricapped trigonal prismatic", "bonds_to_the_centre": [{"donor": "H₂O", "B3LYP-D4_lengths_Å": [2.472, 2.479, 2.487, 2.487, 2.497, 2.512, 2.567, 2.656, 2.677], "ωB97M-V_bond_orders": [0.06, 0.06, 0.05, 0.06, 0.05, 0.05, 0.04, 0.04, 0.04]}], "ωB97M-V_charges_e": {"Ca": 1.75, "H₂O, on average": 0.03}, "most_positive_proton": {"on": "O", "ωB97M-V_charge_e": 0.421, "B3LYP-D4_bond_length_Å": 0.97}, "ωB97M-V_levels_eV": {"highest filled": -11.918, "lowest empty": 0.294}, "ωB97M-V_dipole_D": 3.21, "ωB97M-V_SMD_solvation_energy_kJ_per_mol": -825.2, "B3LYP-D4_zero_point_energy_kJ_per_mol": 558.8, "symmetry_number": 6, "searched": {"relaxations by the learned potential": 264, "constitutions ranked by DFT": 12, "forms that DFT began to relax": 6}, "other_forms": [{"form": "[Ca(H₂O)₈]²⁺", "spin": "singlet", "shape": "square antiprismatic", "donors": {"H₂O": 8}, "free_energy_above_it_with_no_outer_waters_kJ_per_mol": {"ωB97M-V": -18.5, "PBE0-D3(BJ)": -20.8, "r²SCAN-D4": -16.7, "LC-ωPBE-D3(BJ)": -23.5}}, {"form": "[Ca(H₂O)₇]²⁺", "spin": "singlet", "shape": "pentagonal bipyramidal", "donors": {"H₂O": 7}, "free_energy_above_it_with_no_outer_waters_kJ_per_mol": {"ωB97M-V": -15.8, "PBE0-D3(BJ)": -21.1, "r²SCAN-D4": -13.0, "LC-ωPBE-D3(BJ)": -25.9}}], "forms_compared_with_outer_waters": {"about": "Each is from its own search, and as DFT left it. Their free energies are by ωB97M-V and the learned potential's vibrations, and are unsure by about 10 kJ/mol. ", "forms": [{"form": "[Ca(H₂O)₈]²⁺", "spin": "singlet", "shape": "dodecahedral", "donors": {"H₂O": 8}, "free_energy_kJ_per_mol": 0}, {"form": "[Ca(H₂O)₈]²⁺", "spin": "singlet", "shape": "square antiprismatic", "donors": {"H₂O": 8}}]}, "its_clusters_with_outer_waters": [{"its_form_in_this_cluster": {"form": "[Ca(H₂O)₈]²⁺", "spin": "singlet", "shape": "dodecahedral", "donors": {"H₂O": 8}}, "hydrogen_bonds_given_to_the_outer_waters": 13, "hydrogen_bonds_taken_from_them": 6, "ωB97M-V_charge_on_them_e": 0.41, "B3LYP-D4_bonds_to_the_centre_Å": {"H₂O": [2.457, 2.47, 2.472, 2.488, 2.489, 2.501, 2.555, 2.726]}, "ωB97M-V_chemical_potential_less_that_with_no_outer_waters_kJ_per_mol": 3.6}, {"its_form_in_this_cluster": {"form": "[Ca(H₂O)₈]²⁺", "spin": "singlet", "shape": "square antiprismatic", "donors": {"H₂O": 8}}, "hydrogen_bonds_given_to_the_outer_waters": 13, "hydrogen_bonds_taken_from_them": 5, "ωB97M-V_charge_on_them_e": 0.48, "B3LYP-D4_bonds_to_the_centre_Å": {"H₂O": [2.448, 2.454, 2.456, 2.528, 2.542, 2.543, 2.567, 2.571]}, "ωB97M-V_chemical_potential_less_that_with_no_outer_waters_kJ_per_mol": 7.1}]}, {"species": "C₁₀H₁₂N₂O₈⁴⁻", "spin": "singlet", "ωB97M-V_most_negative_donor's_charge_e": -0.8, "ωB97M-V_levels_eV": {"highest filled": -7.867, "lowest empty": 1.064}, "ωB97M-V_dipole_D": 9.21, "ωB97M-V_SMD_solvation_energy_kJ_per_mol": -2376.1, "B3LYP-D4_zero_point_energy_kJ_per_mol": 605.6, "symmetry_number": 1, "searched": {"relaxations by the learned potential": 352, "constitutions ranked by DFT": 1, "forms that DFT began to relax": 5}, "its_clusters_with_outer_waters": [{"hydrogen_bonds_given_to_the_outer_waters": 0, "hydrogen_bonds_taken_from_them": 13, "ωB97M-V_charge_on_them_e": -1.1, "ωB97M-V_chemical_potential_less_that_with_no_outer_waters_kJ_per_mol": -44.9}, {"hydrogen_bonds_given_to_the_outer_waters": 0, "hydrogen_bonds_taken_from_them": 13, "ωB97M-V_charge_on_them_e": -1.1, "ωB97M-V_chemical_potential_less_that_with_no_outer_waters_kJ_per_mol": -43.7}, {"hydrogen_bonds_given_to_the_outer_waters": 0, "hydrogen_bonds_taken_from_them": 13, "ωB97M-V_charge_on_them_e": -1.13, "ωB97M-V_chemical_potential_less_that_with_no_outer_waters_kJ_per_mol": -47.0}]}, {"species": "[Ca(C₁₀H₁₂N₂O₈)(H₂O)₂]²⁻", "spin": "singlet", "coordination_number": 8, "shape": "dodecahedral", "bonds_to_the_centre": [{"donor": "carboxyl O of C₁₀H₁₂N₂O₈", "B3LYP-D4_lengths_Å": [2.358, 2.39, 2.395, 2.396], "ωB97M-V_bond_orders": [0.07, 0.06, 0.07, 0.07]}, {"donor": "amine N of C₁₀H₁₂N₂O₈", "B3LYP-D4_lengths_Å": [2.623, 2.626], "ωB97M-V_bond_orders": [0.04, 0.04]}, {"donor": "H₂O", "B3LYP-D4_lengths_Å": [2.505, 2.565], "ωB97M-V_bond_orders": [0.05, 0.04]}], "ωB97M-V_charges_e": {"Ca": 1.72, "C₁₀H₁₂N₂O₈": -3.74, "H₂O, on average": 0.01}, "most_positive_proton": {"on": "O", "ωB97M-V_charge_e": 0.421, "B3LYP-D4_bond_length_Å": 0.97}, "ωB97M-V_levels_eV": {"highest filled": -8.99, "lowest empty": 0.753}, "ωB97M-V_dipole_D": 4.44, "ωB97M-V_SMD_solvation_energy_kJ_per_mol": -774.6, "B3LYP-D4_zero_point_energy_kJ_per_mol": 743.1, "symmetry_number": 1.0, "searched": {"relaxations by the learned potential": 396, "constitutions ranked by DFT": 32, "forms that DFT began to relax": 9}, "other_forms": [{"form": "[Ca(C₁₀H₁₂N₂O₈)(H₂O)]²⁻", "spin": "singlet", "shape": "pentagonal bipyramidal", "donors": {"carboxyl O of C₁₀H₁₂N₂O₈": 4, "amine N of C₁₀H₁₂N₂O₈": 2, "H₂O": 1}, "free_energy_above_it_with_no_outer_waters_kJ_per_mol": {"ωB97M-V": 0.7, "PBE0-D3(BJ)": -3.4, "r²SCAN-D4": 1.4, "LC-ωPBE-D3(BJ)": -4.8}}], "B3LYP-D4_harmonic_wavenumbers_cm⁻¹": "31 44 53 56 63 68 69 80 88 96 104 119 122 126 132 156 159 176 183 199 224 236 237 246 250 260 270 278 336 347 350 357 361 366 418 440 443 472 492 502 548 564 598 610 629 666 713 720 735 740 851 871 931 934 936 938 976 991 996 997 1016 1033 1085 1143 1146 1151 1202 1238 1272 1280 1282 1312 1330 1336 1345 1353 1356 1389 1408 1413 1415 1419 1422 1442 1445 1450 1452 1463 1472 1567 1577 1588 1588 1594 1605 2979 2990 3007 3007 3014 3016 3084 3085 3091 3092 3103 3118 3665 3770 3822 3846", "B3LYP-D4_atoms_Å": "Ca 0.000 0.000 0.000; O 1.123 1.853 -1.010; C 1.061 2.111 -2.252; O 1.662 3.054 -2.817; C 0.125 1.253 -3.114; N -0.143 -0.102 -2.620; C -1.513 -0.513 -2.927; C -2.559 0.135 -2.007; O -2.171 0.527 -0.864; O -3.741 0.195 -2.425; C 0.849 -1.076 -3.103; C 2.199 -0.958 -2.405; N 2.129 -1.199 -0.955; C 1.965 -2.622 -0.636; C 0.518 -3.135 -0.595; O -0.393 -2.307 -0.293; O 0.334 -4.359 -0.803; C 3.275 -0.629 -0.246; C 2.994 -0.347 1.238; O 1.784 -0.188 1.586; O 3.983 -0.244 2.004; H 0.505 1.235 -4.152; H -0.820 1.819 -3.138; H -1.788 -0.323 -3.981; H -1.603 -1.599 -2.765; H 0.439 -2.084 -2.956; H 1.015 -0.962 -4.192; H 2.615 0.045 -2.566; H 2.899 -1.668 -2.888; H 2.556 -3.258 -1.321; H 2.353 -2.809 0.378; H 4.182 -1.256 -0.331; H 3.519 0.347 -0.694; O -1.358 -0.605 2.016; O -0.352 2.205 1.262; H -1.463 -1.561 2.140; H -1.067 -0.275 2.880; H -1.237 2.600 1.245; H 0.137 2.647 0.542", "its_clusters_with_outer_waters": [{"hydrogen_bonds_given_to_the_outer_waters": 4, "hydrogen_bonds_taken_from_them": 11, "ωB97M-V_charge_on_them_e": -0.53, "B3LYP-D4_bonds_to_the_centre_Å": {"carboxyl O of C₁₀H₁₂N₂O₈": [2.392, 2.397, 2.398, 2.41], "amine N of C₁₀H₁₂N₂O₈": [2.647, 2.662], "H₂O": [2.501, 2.525]}, "ωB97M-V_chemical_potential_less_that_with_no_outer_waters_kJ_per_mol": -40.8}], "the_first_cluster's_B3LYP-D4_atoms_Å": "Ca 0.000 0.000 0.000; O 1.399 1.581 -1.125; C 1.270 1.890 -2.347; O 1.957 2.768 -2.928; C 0.165 1.205 -3.154; N -0.296 -0.084 -2.629; C -1.735 -0.263 -2.814; C -2.561 0.540 -1.806; O -1.938 1.132 -0.877; O -3.815 0.528 -1.920; C 0.492 -1.207 -3.162; C 1.893 -1.289 -2.563; N 1.893 -1.509 -1.107; C 1.576 -2.898 -0.768; C 0.085 -3.212 -0.660; O -0.696 -2.272 -0.318; O -0.285 -4.398 -0.848; C 3.136 -1.075 -0.474; C 2.974 -0.704 1.002; O 1.798 -0.600 1.468; O 4.023 -0.474 1.658; H 0.495 1.115 -4.205; H -0.669 1.922 -3.151; H -2.078 -0.010 -3.835; H -1.992 -1.320 -2.649; H -0.058 -2.137 -2.968; H 0.596 -1.128 -4.262; H 2.442 -0.362 -2.772; H 2.440 -2.099 -3.083; H 2.051 -3.604 -1.472; H 1.978 -3.129 0.231; H 3.949 -1.821 -0.562; H 3.494 -0.163 -0.971; O -1.741 -0.434 1.777; O 0.010 2.026 1.466; H -1.999 -1.377 1.891; H -1.641 -0.063 2.685; H -0.906 2.368 1.561; H 0.315 1.781 2.361; O 3.680 2.032 2.926; H 3.886 1.116 2.636; H 3.462 2.474 2.075; O 1.628 3.399 -5.552; H 2.164 4.197 -5.669; H 1.736 3.161 -4.594; O 1.309 0.815 3.727; H 1.496 0.181 2.987; H 2.075 1.429 3.666; O -5.025 -2.485 0.479; H -5.849 -2.732 0.924; H -4.888 -1.518 0.677; O -1.362 0.619 4.306; H -0.395 0.788 4.213; H -1.765 1.499 4.362; O 5.601 1.377 0.166; H 5.218 0.629 0.670; H 4.850 2.008 0.126; O -2.508 -3.100 1.550; H -1.928 -2.939 0.768; H -3.422 -2.992 1.207; O -4.388 0.113 0.852; H -4.287 0.385 -0.086; H -3.463 0.019 1.174; O -2.627 2.850 1.083; H -2.526 2.225 0.319; H -3.306 2.438 1.638; O -4.979 -1.990 -2.324; H -5.051 -2.256 -1.384; H -4.568 -1.098 -2.280; O 1.385 -6.362 -1.709; H 0.790 -5.635 -1.390; H 0.832 -7.156 -1.695; O 3.241 2.927 0.299; H 2.548 2.458 -0.245; H 3.191 3.857 0.035"}], "run_times": ["a search by a learned potential (OrbMol-v2, with a cheap continuum), with single points by B3LYP-D4 in C-PCM water in PySCF, 2 runs (3 to 28 atoms): 18 to 263 s each on 8 vCPUs (AMD EPYC).", "relaxation of the likeliest forms by B3LYP-D4 in C-PCM water, in PySCF, 2 runs (22 to 28 atoms): 233 to 1,302 s each on 8 vCPUs (AMD EPYC).", "a search by a learned potential (OrbMol-v2, with a cheap continuum), with single points and forces by B3LYP-D4 in C-PCM water in PySCF (28 atoms): 265 s on 8 vCPUs (AMD EPYC).", "relaxation of the likeliest forms by B3LYP-D4 in C-PCM water, in PySCF (3 atoms): 17 s on 4 vCPUs (AMD EPYC).", "vibrations by B3LYP-D4 in C-PCM water, in PySCF (3 atoms): 5 s on 4 vCPUs (AMD EPYC).", "def2-TZVPD single points in PySCF, in four functionals in SMD water, and in ωB97M-V also in C-PCM and a vacuum, 6 runs (3 to 28 atoms): 11 to 1,006 s each on 4 vCPUs (AMD EPYC, Intel Xeon).", "vibrations by B3LYP-D4 in C-PCM water, in PySCF, 4 runs (22 to 28 atoms): 368 to 791 s each on 16 vCPUs (AMD EPYC, Intel Xeon).", "a search of outer waters by a learned potential (OrbMol-v2, with a cheap continuum), 8 runs (61 to 75 atoms): 884 to 1,821 s each on 32 vCPUs (AMD EPYC, Intel Xeon).", "relaxation with outer waters by B3LYP-D4 in C-PCM water, in PySCF, 4 runs (61 to 64 atoms): 806 to 1,506 s each on 16 vCPUs (AMD EPYC, Intel Xeon).", "def2-TZVPD single points in PySCF, in three functionals in SMD water, 4 runs (61 to 64 atoms): 722 to 1,053 s each on 32 vCPUs (AMD EPYC).", "vibrations with outer waters by B3LYP-D4 in C-PCM water, in PySCF, 28 runs (64 to 75 atoms): 2,051 to 3,979 s each on 32 vCPUs (AMD EPYC, Intel Xeon).", "a search by a learned potential (OrbMol-v2, with a cheap continuum), with single points by B3LYP-D4 in C-PCM water in PySCF (32 atoms): 749 s on 16 vCPUs (AMD EPYC).", "relaxation of the likeliest forms by B3LYP-D4 in C-PCM water, in PySCF, 2 runs (32 to 45 atoms): 1,535 to 2,680 s each on 16 vCPUs (AMD EPYC, Intel Xeon).", "def2-TZVPD single points in PySCF, in four functionals in SMD water, and in ωB97M-V also in C-PCM and a vacuum, 4 runs (32 atoms): 1,135 to 1,642 s each on 8 vCPUs (AMD EPYC).", "vibrations by B3LYP-D4 in C-PCM water, in PySCF, 4 runs (32 to 39 atoms): 958 to 1,962 s each on 32 vCPUs (AMD EPYC, Intel Xeon).", "relaxation with outer waters by B3LYP-D4 in C-PCM water, in PySCF, 4 runs (68 to 75 atoms): 1,056 to 2,879 s each on 32 vCPUs (AMD EPYC).", "def2-TZVPD single points in PySCF, in three functionals in SMD water, 4 runs (68 to 75 atoms): 1,332 to 1,750 s each on 60 vCPUs (Intel Xeon).", "a search by a learned potential (OrbMol-v2, with a cheap continuum), with single points and forces by B3LYP-D4 in C-PCM water in PySCF (51 atoms): 3,381 s on 16 vCPUs (AMD EPYC).", "def2-TZVPD single points in PySCF, in four functionals in SMD water, and in ωB97M-V also in C-PCM and a vacuum, 4 runs (36 to 39 atoms): 874 to 1,168 s each on 16 vCPUs (AMD EPYC, Intel Xeon)."]}